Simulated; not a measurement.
{"formula": "AgCuGa2O4", "space_group": "P-6m2", "property": "band gap under pressure", "method": {"name": "r²SCAN, from cells of slightly less and more volume with the shape and atoms relaxed, at 0 K", "program": "dft", "known_error": "In our tests of r²SCAN on nine mostly stiff crystals without moments, the gap's dE/d ln V was on average 1.0 eV from the measured one and its dE/dP 7 meV per GPa, though a soft crystal's error per GPa can be many times that."}, "notes": ["The remaining notes are on the crystal's structure and ground state.", "r²SCAN binds monovalent Cu in oxides too weakly against divalent Cu and the metal, by about 0.1 eV for each Cu atom in our test against measurement. So it makes Cu₂O unstable against CuO and Cu, though the real one is stable.", "r²SCAN puts Cu's and Ag's filled d levels too high, so such a compound's gap is typically 0.8 to 1.5 eV too narrow, and can close."], "structure": {"cell": {"a": 2.976, "c": 11.923}, "sites": [["Ag", "1a", 0, 0, 0], ["Cu", "1d", "1/3", "2/3", 0.5], ["Ga", "2i", "2/3", "1/3", 0.2605], ["O", "2g", 0, 0, 0.1763], ["O", "2h", "1/3", "2/3", 0.3449]], "relaxed_in": "r²SCAN", "starting_structure": "a calculated one from the Open Quantum Materials Database"}, "values": {"gap_slope_with_pressure_meV_per_GPa": 28.4, "gap_slope_with_log_volume_eV": -4.58, "least_direct_gap_slope_with_log_volume_eV": -5.54, "hydrostatic_bulk_modulus_GPa": 161}, "ground_state": {"method": "r²SCAN", "program": "dft", "energy_above_hull_meV_per_atom": 31, "band_gap_eV": 0.6, "magnetic_order": "none"}, "notes_on_the_results": {"notes": ["With 2% less and more volume (steps of 0.02 in ln V), and the shape and atoms relaxed, the pressure changes by +3.37 and −3.09 GPa, which is a bulk modulus of 161 GPa. Each 1% of volume changes a by 0.41% and c by 0.18%.", "The r²SCAN gap changes by +92 meV when squeezed and by −91 meV when stretched, so dE/d ln V is −4.58 eV and dE/dP is 28.4 meV per GPa.", "The least direct gap changes by +112 meV when squeezed and by −110 meV when stretched, so its dE/d ln V is −5.54 eV and its dE/dP is 34.3 meV per GPa."]}, "run_times": {"this_property": ["r²SCAN relaxation in a fixed cell, 5 runs (8 atoms, 588 k-points): from 15 s to 50 s (both of those: 2 steps) on 4 vCPUs (AMD EPYC), summing to 2.6 min.", "r²SCAN single point with band energies, 3 runs (8 atoms, bands at 47 k-points): from 6 s (300 k-points) to 17 s (363 k-points) on 4 vCPUs (AMD EPYC), summing to 40 s.", "Together these used 13 vCPU-minutes."]}}